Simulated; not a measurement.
{"formula": "MnSnGeO6", "space_group": "P4_2nm", "property": "infrared spectrum", "method": {"name": "r²SCAN+U (U = 1.7 eV on Mn), from the harmonic vibrations at Γ and the Born charges, with those charges from Berry phases, and with the electronic permittivity in HSE06", "program": "dft", "known_error": "In our tests of r²SCAN on 200 measured infrared and Raman lines of 41 crystals, half of the frequencies were within 1.6% and nine in ten within 7%, soft ones worst, but no intensity was compared with a measurement; none of those tests was on a magnet."}, "notes": ["In our tests HSE06's electronic permittivity was 5% below the measured one in MnO, and 7 to 25% below PBEsol+U's in four oxides.", "By symmetry, the optical modes are 3B1 + 9B2, seen in Raman spectra alone; 8A1 + 14E, seen in both Raman and infrared spectra; and 3A2, seen in neither.", "Only a few kinds of bond are examined in naming a mode's motion, so it may also stretch others.", "The lines are at their harmonic, transverse frequencies. Stability away from Γ wasn't calculated. Intensities are areas, averaged over directions and for a mole of the formula as it's written. A relative one has the largest as 100, and is null where symmetry forbids the line. Brackets give the direction of the field that is absorbed. Only the main shares of the kinetic energy are given.", "The values leave out spin–orbit coupling.", "The remaining notes are on the crystal's structure and ground state.", "In our tests on oxides, the gap in r²SCAN with a U missed measured ones by 0.5 eV on average, and was about as often too wide as too narrow.", "r²SCAN+U can choose the wrong magnetic order, or give one to a crystal that really has none."], "structure": {"cell": {"a": 4.526, "c": 8.97}, "sites": [["Mn", "2a", 0, 0, 0], ["Sn", "2a", 0, 0, 0.3329], ["Ge", "2a", 0, 0, 0.6657], ["O", "4c", 0.1815, 0.1815, 0.8316], ["O", "4c", 0.2003, 0.2003, 0.5096], ["O", "4c", 0.2014, 0.2014, 0.1571]], "relaxed_in": "r²SCAN+U (U = 1.7 eV on Mn)", "starting_structure": "a calculated one from the Alexandria database"}, "values": {"infrared_active_lines": 22, "strongest_line_cm-1": 486, "its_intensity_km_per_mol": 2939, "total_intensity_km_per_mol": 9299, "highest_polar_longitudinal_frequency_cm-1": 795, "lines": [{"frequency_cm-1": 122, "symmetry": "E (⊥ c)", "relative_intensity": 0, "raman_active": true, "kinetic_energy": "Sn 75%, Ge 17%"}, {"frequency_cm-1": 129, "symmetry": "B1", "relative_intensity": null, "raman_active": true, "kinetic_energy": "O 100%"}, {"frequency_cm-1": 168, "symmetry": "E (⊥ c)", "relative_intensity": 0, "raman_active": true, "kinetic_energy": "Ge 46%, Mn 32%, O 17%"}, {"frequency_cm-1": 184, "symmetry": "B2", "relative_intensity": null, "raman_active": true, "kinetic_energy": "Sn 61%, Ge 22%"}, {"frequency_cm-1": 219, "symmetry": "E (⊥ c)", "relative_intensity": 7, "raman_active": true, "kinetic_energy": "Sn 51%, O 31%"}, {"frequency_cm-1": 221, "symmetry": "A2", "relative_intensity": null, "raman_active": false, "kinetic_energy": "O 100%"}, {"frequency_cm-1": 264, "symmetry": "A2", "relative_intensity": null, "raman_active": false, "kinetic_energy": "O 100%"}, {"frequency_cm-1": 277, "symmetry": "E (⊥ c)", "relative_intensity": 40, "raman_active": true, "kinetic_energy": "Ge 60%, O 36%"}, {"frequency_cm-1": 286, "symmetry": "B2", "relative_intensity": null, "raman_active": true, "kinetic_energy": "Ge 49%, Sn 26%, O 19%"}, {"frequency_cm-1": 300, "symmetry": "E (⊥ c)", "relative_intensity": 5, "raman_active": true, "kinetic_energy": "O 79%, Ge 17%"}, {"frequency_cm-1": 301, "symmetry": "E (⊥ c)", "relative_intensity": 2, "raman_active": true, "kinetic_energy": "O 89%"}, {"frequency_cm-1": 313, "symmetry": "A1 (∥ c)", "relative_intensity": 0, "raman_active": true, "kinetic_energy": "Sn 56%, Ge 33%"}, {"frequency_cm-1": 332, "symmetry": "B2", "relative_intensity": null, "raman_active": true, "kinetic_energy": "Mn 60%, O 26%"}, {"frequency_cm-1": 339, "symmetry": "E (⊥ c)", "relative_intensity": 18, "raman_active": true, "kinetic_energy": "Mn 61%, O 30%"}, {"frequency_cm-1": 343, "symmetry": "B1", "relative_intensity": null, "raman_active": true, "kinetic_energy": "O 100%"}, {"frequency_cm-1": 360, "symmetry": "E (⊥ c)", "relative_intensity": 25, "raman_active": true, "kinetic_energy": "Mn 61%, Ge 15%"}, {"frequency_cm-1": 383, "symmetry": "A1 (∥ c)", "relative_intensity": 5, "raman_active": true, "kinetic_energy": "Mn 48%, Ge 40%"}, {"frequency_cm-1": 404, "symmetry": "B1", "relative_intensity": null, "raman_active": true, "kinetic_energy": "O 100%"}, {"frequency_cm-1": 424, "symmetry": "A2", "relative_intensity": null, "raman_active": false, "kinetic_energy": "O 100%"}, {"frequency_cm-1": 482, "symmetry": "E (⊥ c)", "relative_intensity": 18, "raman_active": true, "kinetic_energy": "O 99%", "motion": "stretches Ge–O and Mn–O"}, {"frequency_cm-1": 486, "symmetry": "A1 (∥ c)", "relative_intensity": 100, "raman_active": true, "kinetic_energy": "O 65%, Mn 29%", "motion": "stretches Mn–O"}, {"frequency_cm-1": 516, "symmetry": "E (⊥ c)", "relative_intensity": 11, "raman_active": true, "kinetic_energy": "O 94%", "motion": "stretches Mn–O and Ge–O"}, {"frequency_cm-1": 535, "symmetry": "E (⊥ c)", "relative_intensity": 16, "raman_active": true, "kinetic_energy": "O 96%", "motion": "stretches Mn–O"}, {"frequency_cm-1": 557, "symmetry": "B2", "relative_intensity": null, "raman_active": true, "kinetic_energy": "O 97%", "motion": "stretches Ge–O and Mn–O"}, {"frequency_cm-1": 582, "symmetry": "A1 (∥ c)", "relative_intensity": 3, "raman_active": true, "kinetic_energy": "O 96%", "motion": "stretches Ge–O"}, {"frequency_cm-1": 583, "symmetry": "E (⊥ c)", "relative_intensity": 0, "raman_active": true, "kinetic_energy": "O 97%"}, {"frequency_cm-1": 608, "symmetry": "E (⊥ c)", "relative_intensity": 2, "raman_active": true, "kinetic_energy": "O 96%", "motion": "stretches Ge–O"}, {"frequency_cm-1": 616, "symmetry": "A1 (∥ c)", "relative_intensity": 0, "raman_active": true, "kinetic_energy": "O 99%"}, {"frequency_cm-1": 627, "symmetry": "B2", "relative_intensity": null, "raman_active": true, "kinetic_energy": "O 90%", "motion": "stretches Ge–O and Mn–O"}, {"frequency_cm-1": 646, "symmetry": "E (⊥ c)", "relative_intensity": 62, "raman_active": true, "kinetic_energy": "O 88%"}, {"frequency_cm-1": 655, "symmetry": "A1 (∥ c)", "relative_intensity": 0, "raman_active": true, "kinetic_energy": "O 100%"}, {"frequency_cm-1": 673, "symmetry": "B2", "relative_intensity": null, "raman_active": true, "kinetic_energy": "O 84%"}, {"frequency_cm-1": 705, "symmetry": "B2", "relative_intensity": null, "raman_active": true, "kinetic_energy": "O 87%"}, {"frequency_cm-1": 728, "symmetry": "B2", "relative_intensity": null, "raman_active": true, "kinetic_energy": "O 90%", "motion": "stretches Mn–O and Ge–O"}, {"frequency_cm-1": 750, "symmetry": "A1 (∥ c)", "relative_intensity": 0, "raman_active": true, "kinetic_energy": "O 99%", "motion": "stretches Ge–O and Mn–O"}, {"frequency_cm-1": 791, "symmetry": "A1 (∥ c)", "relative_intensity": 0, "raman_active": true, "kinetic_energy": "O 100%"}, {"frequency_cm-1": 811, "symmetry": "B2", "relative_intensity": null, "raman_active": true, "kinetic_energy": "O 99%"}]}, "ground_state": {"method": "r²SCAN+U", "program": "dft", "energy_above_hull_meV_per_atom": 42, "magnetic_order": "ferromagnetic"}, "notes_on_the_results": {"notes": ["The Born charges, as means over directions and each element's atoms, are 4.47 for Mn, 4.52 for Sn, 4.64 for Ge and −2.27 for O. A line's dipole needn't follow from the mean Born charges, since their principal values run from 3.25 to 5.21 for Mn and from −4.08 to −1.18 for O."]}, "run_times": {"this_property": ["r²SCAN+U finite-difference Γ-point phonons with their ground state (18 atoms, 128 k-points, spin-polarised): 4.1 min on 16 vCPUs (AMD EPYC).", "r²SCAN+U single point with Berry-phase polarisation, 22 runs (18 atoms, 320 k-points, spin-polarised): 17 to 65 s each on 16 vCPUs (AMD EPYC), summing to 13 min.", "HSE06 single point (18 atoms, 75 k-points, spin-polarised): 49 s on 16 vCPUs (AMD EPYC).", "HSE06 DFPT permittivity and Born charges with their ground state (18 atoms, 75 k-points, further k-points of its own for the field's response, spin-polarised): 4.3 min on 32 vCPUs (AMD EPYC).", "Together these used 7.1 vCPU-hours."]}}